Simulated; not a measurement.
{"material": "W(110) on K-ended KMgF₃(001) (cubic perovskite structure)", "family": "metal films on oxides and halides", "design": {"metal": "W(110)", "substrate": "KMgF3(001):K"}, "interface": "W(110) on K-ended KMgF₃(001) (cubic perovskite structure)", "metal_structure": "bcc", "model": "A clean film on a clean face, at 0 K. It is strained to a common cell with at least six of its atoms to a layer, and never to a smaller one or a multiple of that, even where the two lattices match, so it usually meets the face at many different sites. The work of adhesion is the work to part them, or twice the metal's surface energy if that is less. The contact angle follows from it by the Young–Dupré equation.", "method": "r²SCAN+rVV10 with PAW, in the DFT code. The learned potential PET-MAD searched for the face's reconstruction and the film's placing, and DFT relaxed the lowest that it found, with the ceramic's lower half held and the film's outer layers rigid. There is no dipole correction. Each material's crystal, the ceramic's surface energy and the metal's were calculated once beforehand, and aren't among this design's timed runs. The crystals are from the DFT code, and a surface energy whose method isn't given above is from the DFT code.", "check_against_measurements": {"summary": "The work of adhesion was compared with published wetting, mostly read at second hand (Harding 1970, Ogino 1973, Li 1992, Gladkikh 2015, and others). Nearly all is of liquid drops, whose works were divided by 0.78, the median ratio of the liquids' measured tensions to the calculated surface energies. On 46 pairs, changes were 0.73 J/m² off, against 0.84 for predicting none, but changes of substrate alone were no better than predicting none, and Fe, Co and Ni on silica came out about 1 J/m² too low. So the least change is supported only for a change of metal. A single contact angle, fitted to all pairs, does better, at 0.60. Pairs that reacted in the laboratory were left out, though some are allowed here, such as Ti on MgO. The angle was not scored, and the height and the barrier are unchecked. Three pairs that were found later, on Y₂O₃ and BaTiO₃, were missed by 0.4 to 0.6 J/m², and leave those figures nearly as they are. Only 16 of the listed crystals were compared, so the rest are unchecked, as are films of Sb, Bi and compounds.", "properties": {"work of adhesion": {"bar": "missed, with an error in a change of 0.73 J/m² where at most 0.45 was allowed, and 73% of signs right where 80% were needed", "least_change_taken_as_resolved": "0.8 J/m²"}}, "failed": {"a work of adhesion's change between two substrates": "an error in a change of 0.68 J/m², against a bar of 0.45 and 0.60 for predicting no change"}}, "warnings": ["This face's ending names its highest atoms, or an ionic crystal's highest cation, which needn't make up its whole outer plane."], "work_of_adhesion_J_per_m2": 0.31, "work_to_part_J_per_m2": 0.31, "work_to_part_before_sides_relax_J_per_m2": 0.32, "work_to_part_by_PET_MAD_J_per_m2": -0.03, "given_back_as_sides_relax_J_per_m2": {"film": 0.01, "ceramic": 0.01}, "contact_angle_degrees": 157, "metal_surface_energy_J_per_m2": 3.91, "ceramic_surface_energy_mean_of_both_faces_J_per_m2": 0.71, "first_layer_above_highest_ceramic_atom_angstrom": 3.36, "first_layer_to_nearest_ceramic_atom": {"W–K": {"least_angstrom": 3.54, "mean_angstrom": 3.83, "film_atoms": 9, "film_atoms_near_the_least": 6, "near_means_within_angstrom": 0.35}, "W–F": {"least_angstrom": 3.41, "mean_angstrom": 3.75, "film_atoms": 9, "film_atoms_near_the_least": 4, "near_means_within_angstrom": 0.35}, "W–Mg": {"least_angstrom": 5.36, "mean_angstrom": 5.6, "film_atoms": 9, "film_atoms_near_the_least": 7, "near_means_within_angstrom": 0.35}}, "in_the_top_angstrom_of_a_cell_of_the_bare_face": "1 F and 1 K", "area_angstrom2": 62.8, "film_principal_strains": [0.0234, -0.0352], "angle_as_laid_between_film_shortest_in_plane_bond_and_face_shortest_repeat_degrees": 0.0, "k_mesh": [3, 3, 1], "electron_barrier_with_HSE06_edges_eV": 5.49, "ceramic_HSE06_gap_on_its_mesh_eV": 9.71, "barrier_range_over_the_middle_atoms_eV": 0.11, "barrier_definition": "The bulk's HSE06 conduction edge, lined up on the electrostatic potential at the slab's middle atoms, less the slab's r²SCAN+rVV10 Fermi level. The range is the span of those atoms' line-ups. That span is between single sites of a thin, relaxed slab, and isn't the mean's error. In 173 test designs the innermost atoms alone moved the mean by at most about 0.25 eV.", "crystals": ["KMgF₃ is indexed in Pm-3m, with a = 3.962 Å, as DFT relaxed it. It started from the Crystallography Open Database's entry 9006966, which PET-MAD relaxed first."], "structure_relaxed_by_PET_MAD": {"cell_angstrom": [[7.924, 0.0, 0.0], [0.0, 7.924, 0.0], [0.0, 0.0, 31.336]], "elements": ["K", "K", "K", "K", "F", "F", "F", "F", "Mg", "Mg", "Mg", "Mg", "F", "F", "F", "F", "F", "F", "F", "F", "K", "K", "K", "K", "F", "F", "F", "F", "Mg", "Mg", "Mg", "Mg", "F", "F", "F", "F", "F", "F", "F", "F", "K", "K", "K", "K", "F", "F", "F", "F", "Mg", "Mg", "Mg", "Mg", "F", "F", "F", "F", "F", "F", "F", "F", "W", "W", "W", "W", "W", "W", "W", "W", "W", "W", "W", "W", "W", "W", "W", "W", "W", "W", "W", "W", "W", "W", "W", "W", "W", "W", "W", "W", "W", "W", "W", "W", "W", "W", "W", "W"], "positions_angstrom": [[-0.005, -0.002, 15.442], [0.023, 3.954, 15.477], [3.967, -0.016, 15.445], [3.974, 3.956, 15.436], [1.978, 5.932, 15.489], [1.982, 1.992, 15.488], [5.965, 5.959, 15.484], [5.959, 1.973, 15.49], [1.984, 5.94, 13.527], [1.985, 1.98, 13.527], [5.953, 5.942, 13.526], [5.951, 1.981, 13.528], [0.007, 5.94, 13.483], [0.005, 1.981, 13.49], [3.968, 5.943, 13.497], [3.968, 1.977, 13.497], [1.986, 7.922, 13.498], [1.988, 3.96, 13.489], [5.95, 7.924, 13.487], [5.947, 3.961, 13.5], [0.003, -0.002, 11.529], [0.004, 3.959, 11.53], [3.966, -0.002, 11.532], [3.966, 3.96, 11.532], [1.986, 5.944, 11.515], [1.984, 1.978, 11.515], [5.943, 5.94, 11.514], [5.944, 1.984, 11.515], [1.981, 5.943, 9.528], [1.981, 1.981, 9.528], [5.943, 5.943, 9.528], [5.943, 1.981, 9.528], [0.0, 5.943, 9.528], [0.0, 1.981, 9.528], [3.962, 5.943, 9.528], [3.962, 1.981, 9.528], [1.981, 0.0, 9.528], [1.981, 3.962, 9.528], [5.943, 0.0, 9.528], [5.943, 3.962, 9.528], [0.0, 0.0, 7.5], [0.0, 3.962, 7.5], [3.962, 0.0, 7.5], [3.962, 3.962, 7.5], [1.981, 5.943, 7.549], [1.981, 1.981, 7.549], [5.943, 5.943, 7.549], [5.943, 1.981, 7.549], [1.981, 5.943, 5.614], [1.981, 1.981, 5.614], [5.943, 5.943, 5.614], [5.943, 1.981, 5.614], [0.0, 5.943, 5.5], [0.0, 1.981, 5.5], [3.962, 5.943, 5.5], [3.962, 1.981, 5.5], [1.981, 7.924, 5.5], [1.981, 3.962, 5.5], [5.943, 7.924, 5.5], [5.943, 3.962, 5.5], [4.078, 3.616, 19.197], [1.443, 2.733, 19.167], [6.712, 1.857, 19.164], [4.079, 6.257, 19.181], [1.433, 5.373, 19.16], [6.711, 4.497, 19.182], [4.073, 0.974, 19.19], [1.438, 8.015, 19.179], [6.717, 7.139, 19.178], [5.395, 2.736, 21.355], [2.749, 1.857, 21.354], [0.109, 0.978, 21.346], [5.393, 5.38, 21.356], [2.746, 4.498, 21.352], [0.11, 3.617, 21.345], [5.395, 8.02, 21.354], [2.748, 7.137, 21.351], [0.109, 6.259, 21.348], [4.07, 3.617, 23.6], [1.429, 2.736, 23.6], [6.712, 1.856, 23.6], [4.07, 6.258, 23.6], [1.429, 5.378, 23.6], [6.712, 4.497, 23.6], [4.07, 0.975, 23.6], [1.429, 8.019, 23.6], [6.712, 7.139, 23.6], [5.391, 2.736, 25.836], [2.749, 1.856, 25.836], [0.108, 0.975, 25.836], [5.391, 5.378, 25.836], [2.749, 4.497, 25.836], [0.108, 3.617, 25.836], [5.391, 8.019, 25.836], [2.749, 7.139, 25.836], [0.108, 6.258, 25.836]]}, "structure_relaxed_by_DFT": {"cell_angstrom": [[7.924, 0.0, 0.0], [0.0, 7.924, 0.0], [0.0, 0.0, 31.336]], "elements": ["K", "K", "K", "K", "F", "F", "F", "F", "Mg", "Mg", "Mg", "Mg", "F", "F", "F", "F", "F", "F", "F", "F", "K", "K", "K", "K", "F", "F", "F", "F", "Mg", "Mg", "Mg", "Mg", "F", "F", "F", "F", "F", "F", "F", "F", "K", "K", "K", "K", "F", "F", "F", "F", "Mg", "Mg", "Mg", "Mg", "F", "F", "F", "F", "F", "F", "F", "F", "W", "W", "W", "W", "W", "W", "W", "W", "W", "W", "W", "W", "W", "W", "W", "W", "W", "W", "W", "W", "W", "W", "W", "W", "W", "W", "W", "W", "W", "W", "W", "W", "W", "W", "W", "W"], "positions_angstrom": [[-0.0, 0.001, 15.352], [-0.003, 3.962, 15.35], [3.968, -0.001, 15.363], [3.961, 3.964, 15.371], [1.959, 5.92, 15.494], [1.948, 2.005, 15.485], [5.955, 5.959, 15.471], [5.986, 1.967, 15.488], [1.979, 5.941, 13.508], [1.98, 1.984, 13.507], [5.943, 5.945, 13.501], [5.947, 1.98, 13.506], [0.0, 5.944, 13.462], [0.001, 1.981, 13.455], [3.959, 5.944, 13.487], [3.964, 1.981, 13.498], [1.985, 7.924, 13.49], [1.985, 3.963, 13.468], [5.94, 7.926, 13.465], [5.939, 3.962, 13.48], [0.001, 0.0, 11.494], [0.0, 3.962, 11.494], [3.961, 0.0, 11.496], [3.962, 3.962, 11.497], [1.985, 5.948, 11.511], [1.99, 1.977, 11.512], [5.938, 5.941, 11.509], [5.936, 1.984, 11.51], [1.981, 5.943, 9.528], [1.981, 1.981, 9.528], [5.943, 5.943, 9.528], [5.943, 1.981, 9.528], [0.0, 5.943, 9.528], [0.0, 1.981, 9.528], [3.962, 5.943, 9.528], [3.962, 1.981, 9.528], [1.981, 0.0, 9.528], [1.981, 3.962, 9.528], [5.943, 0.0, 9.528], [5.943, 3.962, 9.528], [0.0, 0.0, 7.5], [0.0, 3.962, 7.5], [3.962, 0.0, 7.5], [3.962, 3.962, 7.5], [1.981, 5.943, 7.549], [1.981, 1.981, 7.549], [5.943, 5.943, 7.549], [5.943, 1.981, 7.549], [1.981, 5.943, 5.614], [1.981, 1.981, 5.614], [5.943, 5.943, 5.614], [5.943, 1.981, 5.614], [0.0, 5.943, 5.5], [0.0, 1.981, 5.5], [3.962, 5.943, 5.5], [3.962, 1.981, 5.5], [1.981, 7.924, 5.5], [1.981, 3.962, 5.5], [5.943, 7.924, 5.5], [5.943, 3.962, 5.5], [4.077, 3.613, 18.893], [1.445, 2.725, 18.823], [6.7, 1.866, 18.818], [4.079, 6.255, 18.874], [1.436, 5.372, 18.815], [6.707, 4.508, 18.86], [4.065, 0.977, 18.884], [1.432, 8.012, 18.862], [6.714, 7.144, 18.852], [5.4, 2.735, 21.039], [2.748, 1.855, 21.039], [0.108, 0.976, 21.022], [5.396, 5.379, 21.042], [2.746, 4.496, 21.032], [0.114, 3.616, 21.017], [5.397, 8.021, 21.036], [2.751, 7.135, 21.036], [0.114, 6.257, 21.027], [4.073, 3.616, 23.288], [1.432, 2.736, 23.288], [6.715, 1.855, 23.288], [4.073, 6.258, 23.288], [1.432, 5.377, 23.288], [6.715, 4.497, 23.288], [4.073, 0.975, 23.288], [1.432, 8.019, 23.288], [6.715, 7.138, 23.288], [5.394, 2.736, 25.523], [2.753, 1.855, 25.523], [0.111, 0.975, 25.523], [5.394, 5.377, 25.523], [2.753, 4.497, 25.523], [0.111, 3.616, 25.523], [5.394, 8.018, 25.523], [2.753, 7.138, 25.523], [0.111, 6.258, 25.523]]}, "run_times": ["search of a film's placings with PET-MAD (96 atoms): 139 s on 16 vCPUs (AMD EPYC).", "r²SCAN+rVV10 relaxation of a slab, 5 runs (36 to 96 atoms): 22 to 148 s each on 16 vCPUs (AMD EPYC, Intel Xeon).", "r²SCAN+rVV10 relaxation of a joined cell (96 atoms): 280 s on 16 vCPUs (AMD EPYC).", "r²SCAN+rVV10 relaxation of a bare slab, 2 runs (60 atoms): 54 to 58 s each on 16 vCPUs (AMD EPYC).", "r²SCAN+rVV10 relaxation of a bare film in the DFT code, 2 runs (36 atoms): 49 to 54 s each on 16 vCPUs (AMD EPYC).", "r²SCAN+rVV10 single point of a crystal (5 atoms): 4 s on 16 vCPUs (AMD EPYC).", "HSE06 single point of a crystal (5 atoms): 10 s on 16 vCPUs (AMD EPYC).", "r²SCAN+rVV10 single point of a joined cell (96 atoms): 78 s on 16 vCPUs (Intel Xeon)."]}